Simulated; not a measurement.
{"formula": "LaFeTh2N5", "space_group": "I4/mcm", "property": "Bader charges", "method": {"name": "r²SCAN, with Bader's analysis of the density", "program": "our DFT code", "known_error": "In our tests on over 100 crystals, our DFT code's and VASP's mean charges of an element differed by 0.01 e in the median, and by about 0.3 e at most, in perchlorates, where our DFT code's match a calculation with all the electrons."}, "notes": ["Sites are numbered by element in the order of the structure's list, and are given only where an element's atoms differ by 0.05 e or more.", "A Bader charge is not an oxidation state: in a salt it's usually smaller, and in an alloy it also counts how the atoms share the space.", "Our own script averages the atoms' charges, and gives any maximum of the density on a bond between two like atoms of a non-metal or metalloid to those atoms.", "Electrons between the atoms, as in an electride, count as an atom's unless the density has a maximum there.", "The values leave out spin–orbit coupling.", "The remaining notes are on the crystal's structure and ground state.", "r²SCAN can give a metal moments that are too large, or that the real one lacks, and can choose the wrong order."], "caution": "The crystal's structure or ground state is in some doubt; see the notes after the results.", "structure": {"cell": {"a": 6.818, "c": 11.271}, "sites": [["La", "4a", 0, 0, 0.25], ["Fe", "4b", 0, 0.5, 0.25], ["Th", "8h", 0.1755, 0.6755, 0], ["N", "4c", 0, 0, 0], ["N", "16l", 0.1431, 0.6431, 0.3585]], "relaxed_in": "r²SCAN", "starting_structure": "a calculated one from the Alexandria database"}, "values": {"mean_charges_e": {"La": 1.95, "Fe": 1.34, "Th": 2.38, "N": -1.61}, "charges_of_unlike_sites_e": {"N1": -1.74, "N2": -1.58}, "mean_basin_volumes_Å3": {"La": 19.4, "Fe": 9.0, "Th": 17.4, "N": 13.6}}, "ground_state": {"method": "r²SCAN", "program": "our DFT code", "energy_above_hull_meV_per_atom": 76, "magnetic_order": "antiferromagnetic"}, "notes_on_the_results": {"notes": ["The remaining notes are on the crystal's structure and ground state.", "In its magnetic order, a distortion strains the crystal by up to 0.7% and shifts atoms by up to 0.01 Å, which is averaged out in the structure that is given."]}, "run_times": {"this_property": ["Our DFT code, r²SCAN single point with Bader charges (36 atoms, 216 k-points, spin-polarised): 2.1 min on 16 vCPUs (Intel Xeon)."]}}